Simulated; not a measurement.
{"title": "Selective deposition: binding and first reactions of Mo(MeCp)(CO)₂(NO) [dicarbonyl(methylcyclopentadienyl)(nitrosyl)molybdenum] on methylated amorphous SiO₂ (a model of SiOCH), with 2.8 Si–CH₃ and 1.4 OH per nm²", "notation": "A star marks what is bound to the surface. MeCp is methylcyclopentadienyl, CO is carbonyl and NO is nitrosyl.", "series": [{"series": "Selective deposition: Mo(MeCp)(CO)₂(NO) [dicarbonyl(methylcyclopentadienyl)(nitrosyl)molybdenum] on each surface", "what_changes": "the surface"}, {"series": "Selective deposition: each precursor on methylated amorphous SiO₂ (a model of SiOCH), with 2.8 Si–CH₃ and 1.4 OH per nm²", "what_changes": "the precursor"}], "method": {"slab": "The slab was cut from a glass that the learned potential PET-MAD-S 1.6 quenched from the melt, and that r²SCAN+rVV10 relaxed to zero stress. Its lower part is held, and the cut bonds there are capped with H or OH. That potential chose which silanols to condense, and CH₃ then took the place of four of the six OH that were left. One OH lies in the open, and the other is sheltered, on a Si that also bears a CH₃. r²SCAN+rVV10 relaxed that, and found none of a learned potential's annealed forms lower. For this record DFT relaxed all but the 34 held atoms of the slab's 109 (Si₂₉C₄H₂₀O₅₆), in a periodic cell of 12.05 by 12.04 Å at 91° (1.45 nm²) that is 32.5 Å high.", "dft": "Plane-wave PAW DFT, with a cutoff of 540 eV (around which the plane waves fade out), the Γ point alone, Gaussian smearing of 0.01 eV and a dipole correction. Each gas is one molecule in a box, at the same cutoff. Structures were converged on r²SCAN+rVV10's own forces, to 0.03 eV/Å unless a doubt says otherwise, by our optimiser, in which a learned potential only chooses the next point. Each energy is then a single point with a search for lower electronic states, magnetic ones included. The values in HSE06-D3(BJ), optB88-vdW, rev-vdW-DF2 and ωB97M-V are such single points on r²SCAN+rVV10's structures, and not those methods' own minima or saddles.", "search_for_poses": "Poses of the whole molecule were proposed by the learned potential PET-MAD-S 1.6.0 and another learned potential, from 240 starts and by brief heating. DFT relaxed 7 of the lowest. The bound state is the lowest that stayed whole, of those and of the reactions' own starts, and a lower one may exist.", "search_for_reactions": "The sorts of reaction were chosen by rule, from the molecule's groups and the face's sites. Each was searched with the potential PET-MAD (PET-MAD-S 1.6, learned from r²SCAN without spin), with D3(BJ) added, from many docked starts at a few sites of each kind and from the lowest poses, by climbing from half-made bonds and by driving them. A second search with a learned potential proposed further paths. DFT followed the likeliest paths of the likeliest sorts, going by their tops and by how firmly their products are held. A product is its own path's, where one was joined, and a lower one may lie at another site. A saddle has a negative curvature in DFT, and was followed down on both sides. No barrier was searched for between the gas, the bound state and a path's own start. A lower path, or another reaction altogether, may exist.", "warnings": "The optimiser's points go through the program's interface for dynamics, which can warn of a trajectory's energy whenever the search jumps to an unrelated structure. A real change of electronic state at a given structure shows against its single point, and is then listed as a doubt.", "states": "All of these are r²SCAN+rVV10's, unless a key names another method. An atom's number is its place in the cell, and a bonded neighbour is any atom within about 1.3 times the sum of the covalent radii, which at a saddle can be a mere contact. Energies count from the surface before the step, with any arriving gas far away. An imaginary wavenumber is from DFT's curvature along a direction that the optimiser's model gave, so its size is a lower limit. A slab's gap and edges are those of the whole thin slab at its k-points, surface states and underside included, so they aren't the material's own. Where a molecule has no bound empty level, its LUMO is a state of its box. The dipole is the whole cell's, and is positive where its positive end is on top. Lists of vibrations hold the other atoms still, and so can give a smaller imaginary one. Positions are those of the molecule and the atoms that hold it, with the vacuum along +z."}, "known_errors": ["This method's transition states missed our check against measurements: r²SCAN+rVV10 put 18 of 19, mostly of small molecules on silicon and metals, lower against the gas than experiments do, and was off by 0.38 eV on average (76% of their mean size, or 3.7 decades in a rate at 250 °C), and rev-vdW-DF2 by 0.30 eV (59%). A second check judged r²SCAN+rVV10's mean errors by pass marks that we fixed beforehand. Its measurements are mostly of small molecules, and its desorptions mostly of weakly bound ones, near 200 K. The 55 free-energy barriers to desorption from metals were 22% off, mostly too high, which passes, but is no better than guessing one value for all (rev-vdW-DF2 was 30% off, mostly too low, and misses). Without Au and Ag r²SCAN+rVV10's error is 32%, which would miss. The 31 on bare oxides and graphite were 18% off, which passes (rev-vdW-DF2 was 29% off, and misses). The 20 prefactors of desorption were 1.5 decades off, mostly too high, which only just passes, but is no better than guessing one value for all. The 16 free-energy barriers to a first reaction on metals were 26% off, mostly too low, which misses (rev-vdW-DF2 was 26% off, mostly too low, and misses). The 14 free-energy barriers to a layer's decomposition on metals were 51% off, mostly too high, which misses, and is no better than guessing one value for all (rev-vdW-DF2 was 50% off, and misses). The worst was four times too high, in a perfect layer that left its fragments no free site, and 3 more layers gave no value. The 10 chances that a precursor reacts at a collision were 4.2 decades off, too high in 8, which misses, and is no better than guessing one value for all (rev-vdW-DF2 was 4.0 decades off, too high in 8, and misses). About half of those references are our estimates from the dose that saturates a face, whereas the calculation is for its best site. The 12 chances that H₂ or CH₄ reacts at a collision with a metal were 1.6 decades off, too high in 12, which passes (rev-vdW-DF2 was 1.0 decades off, too high in 10, and passes). The 43 full layers' densities were 27% off, which misses. On metals the outcome was right for 42 of 43 molecules that react on heating, and 18 of 27 that leave whole, which misses. Another 5 of its slowest cases hadn't ended. No rate was checked for a precursor of Mo, Ru or Hf, on a native oxide, or for any precursor on a layer.", "In r²SCAN+rVV10, 39 bound states moved by 0.02 eV on average (1% of the binding), and by 0.2 eV at most. The tops of 34 fastest reactions moved by 0.11 eV (11% of the barrier): four were lower by 0.1 to 0.5 eV, and three were higher, the worst by 0.8 and 1.2 eV. Once a slower reaction's top fell by 0.5 eV, which made it the fastest. Both searches share their potentials and their rules for sites, so they can miss the same path.", "Outside the rates, energies are electronic ones, extrapolated to no smearing, with no zero-point, thermal or entropy terms and no spin–orbit coupling. They hold for this slab and coverage, and the slab's size wasn't varied for this case.", "The face is one ideal slab, without steps, defects or impurities other than any that its description names, and it carries one such molecule in each cell.", "These are calculated steps on ideal slabs, and no forecast of whether or where a film grows, even where the methods agree. A rule that we built on such steps called 22 of 50 published cases of selective deposition rightly (44%), where always saying “no selectivity” gets 25.", "The SiOCH slab may not be in its lowest form. "], "doubts": ["This is one patch of 1.5 nm² of one glass, whose sites differ from each other and from other patches'. It has strained small rings, and hollows about 5 Å deep. Its methyls are all on top, where a real low-k film also has them inside, and often pores.", "Some of these results are doubtful; see the notes after them."], "binding": {"value": {"quantity": "adsorption energy, which is negative where it binds. With its sign turned it's the barrier to desorption, if none lies in the way of adsorption", "eV": {"r²SCAN+rVV10": -0.83, "HSE06-D3(BJ)": -0.92, "optB88-vdW": -1.03, "rev-vdW-DF2": -0.73, "ωB97M-V": -0.93}, "agreement": "The slab's 5 methods with dispersion agree on the sign, and span 0.30 eV, or 36% of r²SCAN+rVV10's value."}, "relaxed_poses_above_the_lowest_in_r²SCAN+rVV10_eV": "0.00, 0.08, 0.10, 0.10, 0.12, 0.12, 0.18. These are the relaxations' own energies, before any search for a lower magnetic state.", "held_by": "1 hydrogen bond between its O and the face's H and 1 hydrogen bond between its N and the face's H", "shortest_distances_Å": {"its O to the face's H": 1.95, "its N to the face's H": 2.36}, "states": {"the surface alone": {"bonded_neighbours_Å": {"H107": "O106 0.96"}, "bader_charges_e": {"H107": 0.61}, "gap_eV": {"r²SCAN+rVV10": 6.29, "HSE06-D3(BJ)": 7.33}, "band_edges_from_the_vacuum_eV": {"r²SCAN+rVV10": {"highest_filled": -7.73, "lowest_empty": -1.43}, "HSE06-D3(BJ)": {"highest_filled": -8.57, "lowest_empty": -1.24}}, "dipole_e_Å": -0.13}, "the free molecule": {"bonded_neighbours_Å": {"Mo110": "N128 1.81, C126 1.98, C124 1.98, C115 2.35, C116 2.36, C114 2.37, C111 2.38, C112 2.40", "N128": "O129 1.17, Mo110 1.81", "O129": "N128 1.17"}, "bader_charges_e": {"Mo110": 1.51, "N128": -0.05, "O129": -0.44}, "homo_lumo_gap_eV": {"r²SCAN+rVV10": 2.92, "HSE06-D3(BJ)": 3.74}}, "the bound molecule": {"bonded_neighbours_Å": {"H107": "O106 0.97", "Mo110": "N128 1.80, C126 1.98, C124 1.99, C114 2.36, C115 2.36, C116 2.37, C111 2.37, C112 2.38", "N128": "O129 1.19, Mo110 1.80", "O129": "N128 1.19"}, "bader_charges_e": {"H107": 0.63, "Mo110": 1.54, "N128": -0.1, "O129": -0.5, "sum over the atoms from the gas": 0.01}, "gap_eV": {"r²SCAN+rVV10": 2.75, "HSE06-D3(BJ)": 3.58}, "dipole_e_Å": -0.5}}, "vibrations": {"method": "r²SCAN+rVV10, harmonic, with imaginary wavenumbers written as negative", "moving_atoms": "C8H8MoNO3", "zero_point_energy_less_the_reactants_eV": 0.04, "wavenumbers_per_cm": [3590, 3247, 3240, 3225, 3216, 3116, 3083, 3017, 2060, 1995, 1693, 1506, 1491, 1475, 1420, 1411, 1396, 1366, 1250, 1247, 1084, 1060, 1048, 1040, 987, 943, 916, 895, 867, 857, 826, 807, 651, 639, 631, 622, 612, 607, 569, 480, 466, 463, 459, 452, 397, 372, 356, 334, 320, 210, 192, 122, 104, 92, 87, 80, 76, 65, 45, 38, 27, 25, 22]}, "positions_Å": "O106 11.13 0.70 15.86; H107 10.86 1.33 16.54; Mo110 13.96 2.25 18.04; C111 14.20 1.49 15.81; C112 15.37 2.23 16.12; C113 15.85 3.44 15.39; C114 16.04 1.54 17.17; C115 15.28 0.37 17.49; C116 14.14 0.34 16.65; H117 13.46 1.77 15.06; H118 15.03 3.95 14.88; H119 16.57 3.15 14.62; H120 16.34 4.15 16.06; H121 16.97 1.83 17.62; H122 15.54 -0.37 18.23; H123 13.36 -0.40 16.65; C124 14.17 1.92 19.99; O125 14.30 1.69 21.11; C126 14.36 4.17 18.32; O127 14.61 5.29 18.42; N128 12.17 2.47 18.14; O129 10.99 2.54 18.07"}, "reactions": [{"sort": "exchange of its MeCp with the face's O–H", "equation": "O–H* + Mo(MeCp)(CO)₂(NO) → O–Mo(CO)₂(NO)* + MeCpH", "reacting_bonds": {"where_the_path's_search_began": "at an OH bonded to one Si, with that group's own hydrogen", "bonds_to_form": ["H107–C114", "Mo110–O106"], "bonds_to_break": ["O106–H107"], "bonds_free_to_break_or_stay": ["Mo110–C111", "Mo110–C112", "Mo110–C114", "Mo110–C115", "Mo110–C116"]}, "outcome": "One saddle was found on the path. The product has a lower form, which a learned potential found and DFT relaxed, and the way to it wasn't calculated.", "values": [{"quantity": "barrier, from the bound molecule to the highest saddle", "eV": {"r²SCAN+rVV10": 1.32, "HSE06-D3(BJ)": 1.43, "optB88-vdW": 1.35, "rev-vdW-DF2": 1.33, "ωB97M-V": 1.68}, "agreement": "The slab's 5 methods with dispersion span 0.36 eV, or 27% of r²SCAN+rVV10's value."}, {"quantity": "energy of the highest saddle, from the reactants apart", "eV": {"r²SCAN+rVV10": 0.49, "HSE06-D3(BJ)": 0.51, "optB88-vdW": 0.31, "rev-vdW-DF2": 0.61, "ωB97M-V": 0.75}, "agreement": "The slab's 5 methods with dispersion agree on the sign, and span 0.44 eV, or 90% of r²SCAN+rVV10's value."}, {"quantity": "reaction energy with all the products on the surface, from the reactants apart", "eV": {"r²SCAN+rVV10": -0.06, "HSE06-D3(BJ)": -0.05, "optB88-vdW": -0.29, "rev-vdW-DF2": 0.07, "ωB97M-V": 0.03}, "agreement": "The slab's 5 methods with dispersion disagree on the sign, and span 0.36 eV, about a value near zero."}, {"quantity": "reaction energy with the by-product in the gas, from the reactants apart", "eV": {"r²SCAN+rVV10": 1.12, "HSE06-D3(BJ)": 1.05, "optB88-vdW": 0.89, "rev-vdW-DF2": 1.06, "ωB97M-V": 1.25}, "agreement": "The slab's 5 methods with dispersion agree on the sign, and span 0.36 eV, or 32% of r²SCAN+rVV10's value."}, {"quantity": "the same, with the product in its settled form", "eV": {"r²SCAN+rVV10": 0.97, "HSE06-D3(BJ)": 0.84, "optB88-vdW": 0.7, "rev-vdW-DF2": 0.95, "ωB97M-V": 1.07}, "agreement": "The slab's 5 methods with dispersion agree on the sign, and span 0.37 eV, or 38% of r²SCAN+rVV10's value."}, {"quantity": "desorption energy of the by-product, which includes the surface's relaxation afterwards, with no barrier searched for", "eV": {"r²SCAN+rVV10": 1.18, "HSE06-D3(BJ)": 1.1, "optB88-vdW": 1.19, "rev-vdW-DF2": 1.0, "ωB97M-V": 1.22}, "agreement": "The slab's 5 methods with dispersion agree on the sign, and span 0.22 eV, or 19% of r²SCAN+rVV10's value."}], "notes": ["HSE06-D3(BJ)'s values are less sure, since the program warned of the path's end (dispersion reference change)."], "states": [{"state": "the path's start", "is": "a minimum", "energy_eV": -0.5, "lengths_Å": {"H107–C114": 2.89, "Mo110–O106": 3.65, "O106–H107": 0.97, "Mo110–C111": 2.35, "Mo110–C112": 2.38, "Mo110–C114": 2.38, "Mo110–C115": 2.38, "Mo110–C116": 2.37}, "bonded_neighbours_Å": {"O106": "H107 0.97, Si71 1.62", "H107": "O106 0.97", "Mo110": "N128 1.82, C126 1.98, C124 1.98, C111 2.35, C116 2.37, C115 2.38, C114 2.38, C112 2.38", "C111": "H117 1.08, C112 1.42, C116 1.42, Mo110 2.35", "C112": "C111 1.42, C114 1.43, C113 1.49, Mo110 2.38", "C114": "H121 1.08, C115 1.41, C112 1.43, Mo110 2.38", "C115": "H122 1.08, C114 1.41, C116 1.42, Mo110 2.38", "C116": "H123 1.08, C115 1.42, C111 1.42, Mo110 2.37"}, "bader_charges_e": {"O106": -1.45, "H107": 0.59, "Mo110": 1.5, "C111": -0.15, "C112": -0.12, "C114": -0.15, "C115": -0.13, "C116": -0.15, "sum over the atoms from the gas": 0.03}, "gap_eV": {"r²SCAN+rVV10": 2.87, "HSE06-D3(BJ)": 3.68}, "dipole_e_Å": -0.1}, {"state": "the saddle", "is": "a saddle", "energy_eV": 0.49, "lengths_Å": {"H107–C114": 1.36, "Mo110–O106": 2.17, "O106–H107": 1.24, "Mo110–C111": 2.47, "Mo110–C112": 2.92, "Mo110–C114": 3.19, "Mo110–C115": 3.0, "Mo110–C116": 2.52}, "angles_deg": {"O106–H107–C114": 159, "Mo110–C114–H107": 52, "H107–O106–Mo110": 95, "C111–Mo110–O106": 97, "C112–Mo110–O106": 70, "C114–Mo110–O106": 53, "C115–Mo110–O106": 68, "C116–Mo110–O106": 95}, "imaginary_wavenumber_per_cm": 999, "bonded_neighbours_Å": {"O106": "H107 1.24, Si71 1.62, Mo110 2.17", "H107": "O106 1.24, C114 1.36", "Mo110": "N128 1.80, C124 1.96, C126 1.96, C111 2.47, C116 2.52, O106 2.17", "C111": "H117 1.08, C112 1.39, C116 1.45, Mo110 2.47", "C112": "C111 1.39, C114 1.45, C113 1.49", "C114": "H121 1.08, H107 1.36, C115 1.44, C112 1.45", "C115": "H122 1.08, C116 1.39, C114 1.44", "C116": "H123 1.08, C115 1.39, C111 1.45, Mo110 2.52"}, "bader_charges_e": {"O106": -1.47, "H107": 0.44, "Mo110": 1.63, "C111": -0.17, "C112": -0.05, "C114": -0.2, "C115": -0.05, "C116": -0.17}, "gap_eV": {"r²SCAN+rVV10": 3.03, "HSE06-D3(BJ)": 3.84}, "dipole_e_Å": -0.28}, {"state": "the path's end", "is": "a minimum", "energy_eV": -0.06, "lengths_Å": {"H107–C114": 1.09, "Mo110–O106": 2.05, "O106–H107": 2.21, "Mo110–C111": 2.53, "Mo110–C112": 2.85, "Mo110–C114": 3.17, "Mo110–C115": 2.83, "Mo110–C116": 2.54}, "bonded_neighbours_Å": {"O106": "Si71 1.58, Mo110 2.05", "H107": "C114 1.09", "Mo110": "N128 1.82, C124 1.96, C126 1.96, C111 2.53, C116 2.54, O106 2.05", "C111": "H117 1.08, C112 1.37, C116 1.47, Mo110 2.53", "C112": "C111 1.37, C113 1.48, C114 1.50", "C114": "H107 1.09, H121 1.10, C115 1.50, C112 1.50", "C115": "H122 1.08, C116 1.36, C114 1.50", "C116": "H123 1.08, C115 1.36, C111 1.47, Mo110 2.54"}, "bader_charges_e": {"O106": -1.52, "H107": 0.08, "Mo110": 1.68, "C111": -0.12, "C112": -0.06, "C114": 0.01, "C115": -0.07, "C116": -0.12}, "gap_eV": {"r²SCAN+rVV10": 3.17, "HSE06-D3(BJ)": 3.98}, "dipole_e_Å": -0.01}, {"state": "the surface after the step", "is": "a minimum", "lengths_Å": {"Mo110–O106": 1.93}, "bonded_neighbours_Å": {"O106": "Si71 1.61, Mo110 1.93", "Mo110": "N128 1.82, O106 1.93, C126 1.94, C124 1.94"}, "bader_charges_e": {"O106": -1.47, "Mo110": 1.68}, "gap_eV": {"r²SCAN+rVV10": 3.04, "HSE06-D3(BJ)": 3.86}, "band_edges_from_the_vacuum_eV": {"r²SCAN+rVV10": {"highest_filled": -6.54, "lowest_empty": -3.5}, "HSE06-D3(BJ)": {"highest_filled": -7.03, "lowest_empty": -3.18}}, "dipole_e_Å": -0.28}, {"state": "the leaving gas", "is": "a molecule of C₆H₈", "lengths_Å": {"H107–C114": 1.1}, "bonded_neighbours_Å": {"H107": "C114 1.10", "C111": "H117 1.08, C112 1.35, C116 1.46", "C112": "C111 1.35, C113 1.49, C114 1.50", "C114": "H121 1.10, H107 1.10, C115 1.50, C112 1.50", "C115": "H122 1.08, C116 1.35, C114 1.50", "C116": "H123 1.08, C115 1.35, C111 1.46"}, "bader_charges_e": {"H107": 0.02, "C111": -0.04, "C112": -0.03, "C114": 0.01, "C115": -0.05, "C116": -0.04}, "homo_lumo_gap_eV": {"r²SCAN+rVV10": 3.97, "HSE06-D3(BJ)": 4.78}}, {"state": "the settled product", "bonded_neighbours_Å": {"O106": "Si71 1.61, Mo110 1.95", "Mo110": "N128 1.81, C124 1.94, C126 1.95, O106 1.95"}, "bader_charges_e": {"O106": -1.48, "Mo110": 1.68}, "gap_eV": {"r²SCAN+rVV10": 2.89, "HSE06-D3(BJ)": 3.7}, "dipole_e_Å": -0.3}], "vibrations_at_its_top": {"method": "r²SCAN+rVV10, harmonic, with imaginary wavenumbers written as negative", "moving_atoms": "C8H8MoNO4", "zero_point_energy_less_the_reactants_eV": -0.1, "wavenumbers_per_cm": [3218, 3203, 3194, 3185, 3110, 3083, 3023, 2046, 1968, 1798, 1534, 1494, 1471, 1462, 1418, 1411, 1397, 1357, 1249, 1233, 1104, 1086, 1044, 1033, 1014, 987, 937, 921, 872, 855, 853, 837, 767, 687, 680, 652, 634, 619, 608, 606, 509, 481, 475, 466, 454, 426, 336, 318, 304, 247, 222, 206, 140, 131, 114, 105, 92, 86, 79, 70, 68, 61, 37, 35, 23, -985]}, "positions_Å": {"the saddle": "Si71 10.26 0.78 14.55; O106 11.12 0.96 15.91; H107 12.32 0.64 15.96; Mo110 10.97 1.50 18.01; C111 13.10 0.48 18.72; C112 13.18 -0.36 17.62; C113 12.92 -1.83 17.62; C114 13.57 0.43 16.47; C115 13.77 1.77 16.96; C116 13.45 1.82 18.31; H117 12.92 0.16 19.74; H118 12.54 -2.16 18.58; H119 13.84 -2.38 17.40; H120 12.19 -2.10 16.85; H121 14.07 0.03 15.60; H122 14.07 2.61 16.35; H123 13.55 2.68 18.95; C124 10.01 3.19 17.76; O125 9.50 4.22 17.77; C126 9.24 0.57 18.04; O127 8.24 0.02 18.09; N128 10.80 1.82 19.77; O129 10.66 2.02 20.91", "the surface after the step": "Si71 10.31 0.70 14.49; O106 11.18 0.86 15.83; Mo110 11.04 1.16 17.74; C124 10.34 2.85 18.39; O125 9.90 3.85 18.75; C126 9.47 0.35 18.53; O127 8.52 -0.12 18.97; N128 11.88 0.97 19.34; O129 12.52 0.80 20.30"}}, {"sort": "loss of its CO to the gas", "equation": "Mo(MeCp)(CO)₂(NO) → Mo(MeCp)(CO)(NO)* + CO", "outcome": "DFT joined no sound path from the reactants to the product. Nor did it find a saddle near the proposed top.", "doubts": ["Some of these results are doubtful; see the notes after them."], "values": [{"quantity": "barrier, from the bound molecule to the constrained top", "eV": {"r²SCAN+rVV10": 1.81, "HSE06-D3(BJ)": 1.83, "optB88-vdW": 1.79, "rev-vdW-DF2": 1.75, "ωB97M-V": 1.79}, "agreement": "The slab's 5 methods with dispersion span 0.08 eV, or 4% of r²SCAN+rVV10's value."}, {"quantity": "energy of the constrained top, from the reactants apart", "eV": {"r²SCAN+rVV10": 0.98, "HSE06-D3(BJ)": 0.91, "optB88-vdW": 0.75, "rev-vdW-DF2": 1.03, "ωB97M-V": 0.86}, "agreement": "The slab's 5 methods with dispersion agree on the sign, and span 0.28 eV, or 29% of r²SCAN+rVV10's value."}, {"quantity": "reaction energy with the by-product in the gas, from the reactants apart", "eV": {"r²SCAN+rVV10": 1.21, "HSE06-D3(BJ)": 1.04, "optB88-vdW": 1.05, "rev-vdW-DF2": 1.27, "ωB97M-V": 0.72}, "agreement": "The slab's 5 methods with dispersion agree on the sign, and span 0.55 eV, or 45% of r²SCAN+rVV10's value."}], "states": [{"state": "the constrained top", "lengths_Å": {"Mo110–O106": 2.15, "Mo110–C124": 2.73}, "bonded_neighbours_Å": {"O106": "H107 1.01, Si71 1.64, Mo110 2.15", "Mo110": "N128 1.80, C126 1.96, C116 2.28, C111 2.30, C115 2.37, C112 2.41, C114 2.42, O106 2.15", "C124": "O125 1.14"}, "bader_charges_e": {"O106": -1.47, "Mo110": 1.56, "C124": 0.99}, "gap_eV": {"r²SCAN+rVV10": 2.47, "HSE06-D3(BJ)": 3.3}, "dipole_e_Å": -0.45}, {"state": "the surface after the step", "is": "a minimum", "lengths_Å": {"Mo110–O106": 2.26}, "bonded_neighbours_Å": {"O106": "H107 0.96, Si71 1.65, Mo110 2.26", "Mo110": "N128 1.79, C126 1.95, C115 2.28, C114 2.29, C116 2.38, C112 2.40, C111 2.42, O106 2.26"}, "bader_charges_e": {"O106": -1.44, "Mo110": 1.5}, "gap_eV": {"r²SCAN+rVV10": 2.43, "HSE06-D3(BJ)": 3.21}, "band_edges_from_the_vacuum_eV": {"r²SCAN+rVV10": {"highest_filled": -4.65, "lowest_empty": -2.22}, "HSE06-D3(BJ)": {"highest_filled": -5.16, "lowest_empty": -1.96}}, "dipole_e_Å": -0.68}], "notes_on_the_results": {"doubts": ["Its top is no saddle, but a structure on the way that stands in for one, so it's rough."]}}], "rates": {"about": "Rates are by transition-state theory, from each named method's energies on r²SCAN+rVV10's structures, with a value for each temperature. The spread is the range of the methods' logarithms. rev-vdW-DF2 and optB88-vdW are close kin, so their agreement shows little. Gases are ideal, with their translation, rigid rotation, symmetry number and spin. Calculated vibrations are r²SCAN+rVV10's harmonic ones, of the whole molecule and of the surface's light atoms that it engages. A small imaginary one counts as real, and any under 50 cm⁻¹ is raised to that. Estimated vibrations come from a rule of ours, which turns a gas's rigid motions into soft vibrations and is fitted to calculated ones, so their prefactors are only typical ones. On 919 calculated states, most of them outside that fit, it misses the free energy's thermal part by 12% on average (about 13-fold in a rate at 280 °C), and by far more with bulky ligands, so it's shifted to match a like calculated state where there is one. Every site is taken to cover 0.2 nm², to match the calculated one, to ignore its neighbours and to trap each molecule that strikes it while it's empty. Desorption follows from that by detailed balance. “At once” marks a constant over kT/h, about 10¹³ s⁻¹, where this theory fails and no spread is given. A reaction's rate is how fast an unreacted site is converted for good, if that were its only reaction. A product can fall back until its by-product leaves, or until a further step uses it up, which is assumed to take a second. Only the time that a site spends unreacted is counted, so a rate can exceed that step's. The rate includes the wait for a molecule, so it can't exceed the collisions, and methods that all reach that limit may still differ on the barrier. Tunnelling, other conformers and a weakly bound molecule's free gliding are left out, so the spread isn't the whole error. These are single steps on an ideal face, and not rates of growth.", "celsius": [150, 250, 350, 450], "gas_pressure_Pa": 10, "log10_collisions_with_a_site_per_second": [4.2, 4.2, 4.1, 4.1], "the_whole_molecule": {"vibrations": "calculated", "entropy_of_adsorption_J_per_mol_K_at_250_C_and_1_bar": -203, "desorption": {"log10_prefactor_per_second_at_250_C": 18.6, "arrhenius_activation_energy_eV_at_250_C": {"r²SCAN+rVV10": 0.72, "rev-vdW-DF2": 0.62, "optB88-vdW": 0.92, "HSE06-D3(BJ)": 0.81, "ωB97M-V": 0.82}, "log10_rate_constant_per_second": {"r²SCAN+rVV10": [10.0, 11.7, 12.7, "at once"], "rev-vdW-DF2": [11.2, 12.6, "at once", "at once"], "optB88-vdW": [7.5, 9.6, 11.1, 12.1], "HSE06-D3(BJ)": [8.9, 10.7, 12.0, 12.9], "ωB97M-V": [8.7, 10.6, 11.9, 12.8], "spread": [3.7, 3.0, null, null]}}, "log10_share_of_sites_taken_if_it_did_not_react": {"r²SCAN+rVV10": [-5.8, -7.5, -8.6, -9.4], "rev-vdW-DF2": [-7.0, -8.5, -9.4, -10.1], "optB88-vdW": [-3.3, -5.5, -6.9, -8.0], "HSE06-D3(BJ)": [-4.7, -6.6, -7.9, -8.8], "ωB97M-V": [-4.5, -6.5, -7.8, -8.7], "spread": [3.7, 3.0, 2.5, 2.1]}}, "reactions": [{"equation": "O–H* + Mo(MeCp)(CO)₂(NO) → O–Mo(CO)₂(NO)* + MeCpH", "vibrations": "calculated", "over_its_transition_state_from_the_bound_molecule": {"log10_prefactor_per_second_at_250_C": 12.5, "arrhenius_activation_energy_eV_at_250_C": {"r²SCAN+rVV10": 1.19, "rev-vdW-DF2": 1.21, "optB88-vdW": 1.22, "HSE06-D3(BJ)": 1.3, "ωB97M-V": 1.55}, "log10_rate_constant_per_second": {"r²SCAN+rVV10": [-1.7, 1.0, 2.9, 4.2], "rev-vdW-DF2": [-1.9, 0.9, 2.8, 4.1], "optB88-vdW": [-2.0, 0.8, 2.7, 4.0], "HSE06-D3(BJ)": [-3.0, 0.0, 2.0, 3.5], "ωB97M-V": [-6.0, -2.4, 0.0, 1.7], "spread": [4.3, 3.4, 2.9, 2.5]}}, "log10_reverse_rate_constant_per_second": {"r²SCAN+rVV10": [7.8, 8.7, 9.4, 9.9], "rev-vdW-DF2": [7.8, 8.8, 9.5, 9.9], "optB88-vdW": [7.1, 8.2, 9.0, 9.5], "HSE06-D3(BJ)": [7.7, 8.6, 9.3, 9.8], "ωB97M-V": [5.8, 7.1, 8.0, 8.7], "spread": [2.0, 1.7, 1.5, 1.2]}, "desorption_of_its_by_product": {"log10_prefactor_per_second_at_250_C": 18.5, "arrhenius_activation_energy_eV_at_250_C": {"r²SCAN+rVV10": 1.05, "rev-vdW-DF2": 0.87, "optB88-vdW": 1.06, "HSE06-D3(BJ)": 0.98, "ωB97M-V": 1.09}, "log10_rate_constant_per_second": {"r²SCAN+rVV10": [5.9, 8.4, 10.0, 11.1], "rev-vdW-DF2": [8.1, 10.1, 11.5, 12.4], "optB88-vdW": [5.9, 8.3, 9.9, 11.1], "HSE06-D3(BJ)": [6.9, 9.1, 10.6, 11.7], "ωB97M-V": [5.5, 8.0, 9.6, 10.8], "spread": [2.6, 2.1, 1.9, 1.6]}}, "log10_chance_that_a_colliding_molecule_reacts_before_it_leaves": {"r²SCAN+rVV10": [-13.5, -11.2, -10.0, -9.3], "rev-vdW-DF2": [-13.2, -11.8, -10.8, -10.1], "optB88-vdW": [-10.8, -9.1, -8.4, -8.0], "HSE06-D3(BJ)": [-12.7, -10.9, -10.0, -9.4], "ωB97M-V": [-15.2, -13.1, -11.9, -11.1], "spread": [4.4, 4.0, 3.5, 3.1]}, "log10_rate_per_site_per_second_if_it_were_the_only_reaction": {"r²SCAN+rVV10": [-9.3, -7.0, -5.9, -5.3], "rev-vdW-DF2": [-9.0, -7.6, -6.7, -6.0], "optB88-vdW": [-6.6, -5.0, -4.3, -4.0], "HSE06-D3(BJ)": [-8.5, -6.7, -5.9, -5.3], "ωB97M-V": [-11.0, -9.0, -7.8, -7.0], "spread": [4.4, 4.0, 3.5, 3.0]}}, {"equation": "Mo(MeCp)(CO)₂(NO) → Mo(MeCp)(CO)(NO)* + CO", "note": "A constrained structure stands in for its transition state, so its rate is rough.", "vibrations": "calculated and estimated", "over_its_transition_state_from_the_bound_molecule": {"log10_prefactor_per_second_at_250_C": 12.5, "log10_rate_constant_per_second": {"r²SCAN+rVV10": [-8.1, -4.2, -1.5, 0.4], "rev-vdW-DF2": [-7.5, -3.7, -1.1, 0.8], "optB88-vdW": [-7.9, -4.0, -1.3, 0.6], "HSE06-D3(BJ)": [-8.4, -4.4, -1.7, 0.3], "ωB97M-V": [-8.0, -4.1, -1.4, 0.5], "spread": [0.9, 0.7, 0.6, 0.5]}}, "log10_rate_per_site_per_second_if_it_were_the_only_reaction": {"r²SCAN+rVV10": [-14.1, -11.7, -10.2, -9.0], "rev-vdW-DF2": [-14.7, -12.2, -10.6, -9.3], "optB88-vdW": [-11.8, -9.7, -8.4, -7.5], "HSE06-D3(BJ)": [-13.1, -11.0, -9.6, -8.5], "ωB97M-V": [-12.5, -10.5, -9.2, -8.1], "spread": [2.9, 2.5, 2.2, 1.8]}}]}, "notes_on_the_results": {"doubts": ["D3's coefficients for Mo switch near these structures, by a step of about 0.08 eV for each such atom, so HSE06-D3(BJ)'s values are less sure."]}, "run_times": ["placing of the adsorbate's starts, by geometry alone: 5 s on 4 vCPUs (Intel Xeon).", "relaxations with a learned potential, and not DFT, 2 runs (129 atoms): 2 to 53 s each on one shared H100.", "anneals by molecular dynamics, and relaxations with a learned potential, and not DFT, 3 runs (115 to 129 atoms): 36 to 83 s each on one shared H100.", "search for poses with the learned potential PET-MAD-S 1.6.0 and D3 (129 atoms): 3,265 s on 16 vCPUs (AMD EPYC).", "r²SCAN+rVV10 relaxation, with the learned potential PET-MAD choosing the steps, 16 runs (109 to 129 atoms): 42 to 214 s each on 16 vCPUs (AMD EPYC, Intel Xeon).", "r²SCAN+rVV10 single point, with a search for lower electronic states, 15 runs (109 to 129 atoms): 48 to 582 s each on 16 vCPUs (AMD EPYC, Intel Xeon).", "r²SCAN+rVV10 relaxation of a molecule in the DFT code, with the learned potential PET-MAD choosing the steps (20 atoms): 102 s on 16 vCPUs (Intel Xeon).", "r²SCAN+rVV10 single point of a molecule in the DFT code, with a search for lower electronic states (20 atoms): 65 s on 16 vCPUs (AMD EPYC).", "search for the step's paths with the learned potential PET-MAD and D3(BJ), 2 runs (129 atoms): 3,922 to 4,417 s each on 32 vCPUs (AMD EPYC).", "first guesses at the step's saddles with the learned potential PET-MAD and D3(BJ), 2 runs (129 atoms): 288 to 367 s each on 16 vCPUs (AMD EPYC, Intel Xeon).", "searches for saddles and their ends with a learned potential, and not DFT, 6 runs (129 atoms): 32 to 267 s each on one shared H100.", "turning groups about their bonds, with no energies, 2 runs: 3 to 4 s each on 4 vCPUs (AMD EPYC).", "checks of the proposed structures with the learned potential PET-MAD and D3(BJ), 2 runs (129 atoms): 238 to 531 s each on 8 vCPUs (AMD EPYC, Intel Xeon).", "r²SCAN+rVV10 search for saddles and their ends in the DFT code, with the learned potential PET-MAD choosing the steps, 2 runs (129 atoms): 1,209 to 8,641 s each on 32 vCPUs (AMD EPYC, Intel Xeon).", "r²SCAN+rVV10 relaxation of a molecule in the DFT code, with the learned potential PET-MAD choosing the steps, 2 runs (2 to 14 atoms): 50 to 91 s each on 8 vCPUs (Intel Xeon).", "r²SCAN+rVV10 single point of a molecule in the DFT code, with a search for lower electronic states, 2 runs (2 to 14 atoms): 22 to 84 s each on 8 vCPUs (Intel Xeon).", "rev-vdW-DF2 single point, with a search for lower electronic states, 5 runs (109 to 129 atoms): 34 to 98 s each on 16 vCPUs (AMD EPYC).", "optB88-vdW single point, with a search for lower electronic states, 5 runs (109 to 129 atoms): 43 to 138 s each on 16 vCPUs (AMD EPYC, Intel Xeon).", "HSE06-D3(BJ) single point, with a search for lower electronic states, 4 runs (115 to 129 atoms): 264 to 673 s each on 16 vCPUs (AMD EPYC, Intel Xeon).", "ωB97M-V single point, with a search for lower electronic states, 4 runs (115 to 129 atoms): 1,009 to 4,096 s each on 16 vCPUs (AMD EPYC, Intel Xeon).", "rev-vdW-DF2 single point of a molecule in the DFT code, with a search for lower electronic states (20 atoms): 19 s on 16 vCPUs (AMD EPYC).", "optB88-vdW single point of a molecule in the DFT code, with a search for lower electronic states (20 atoms): 22 s on 16 vCPUs (AMD EPYC).", "HSE06-D3(BJ) single point of a molecule in the DFT code, with a search for lower electronic states (20 atoms): 12 s on one H100.", "ωB97M-V single point of a molecule in the DFT code, with a search for lower electronic states (20 atoms): 24 s on one H100.", "rev-vdW-DF2 single point of a molecule in the DFT code, with a search for lower electronic states, 2 runs (2 to 14 atoms): 14 to 42 s each on 8 vCPUs (AMD EPYC, Intel Xeon).", "optB88-vdW single point of a molecule in the DFT code, with a search for lower electronic states, 2 runs (2 to 14 atoms): 10 to 43 s each on 8 vCPUs (AMD EPYC, Intel Xeon).", "HSE06-D3(BJ) single point of a molecule in the DFT code, with a search for lower electronic states, 2 runs (2 to 14 atoms): 12 to 51 s each on 8 vCPUs (AMD EPYC, Intel Xeon).", "ωB97M-V single point of a molecule in the DFT code, with a search for lower electronic states, 2 runs (2 to 14 atoms): 45 to 132 s each on 8 vCPUs (AMD EPYC, Intel Xeon).", "HSE06-D3(BJ) single point, with a search for lower electronic states (109 atoms): 16 s on one H200.", "ωB97M-V single point, with a search for lower electronic states (109 atoms): 32 s on one H200.", "rev-vdW-DF2 single points on 4 structures in the DFT code, with a search for lower electronic states (129 atoms): 227 s on 16 vCPUs (AMD EPYC).", "optB88-vdW single points on 4 structures in the DFT code, with a search for lower electronic states (129 atoms): 200 s on 16 vCPUs (AMD EPYC).", "HSE06-D3(BJ) single points on 4 structures in the DFT code, with a search for lower electronic states (129 atoms): 913 s on 16 vCPUs (AMD EPYC).", "ωB97M-V single points on 4 structures in the DFT code, with a search for lower electronic states (129 atoms): 9,571 s on 16 vCPUs (Intel Xeon).", "search for the lowest product with the learned potential PET-MAD and D3(BJ) (129 atoms): 436 s on 16 vCPUs (Intel Xeon).", "r²SCAN+rVV10 search near a path's top in the DFT code, with the learned potential PET-MAD choosing the steps (129 atoms): 195 s on 16 vCPUs (AMD EPYC).", "r²SCAN+rVV10 force constants by finite differences in the DFT code, 13 runs (20 to 129 atoms): 55 to 2,456 s each on 16 vCPUs (AMD EPYC, Intel Xeon).", "r²SCAN+rVV10 force constants by finite differences in the DFT code (14 atoms): 400 s on 8 vCPUs (AMD EPYC)."]}